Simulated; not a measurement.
{"formula": "La2MnC2", "space_group": "C2/m", "property": "orbital make-up of the electronic states", "method": {"name": "r²SCAN, with Löwdin's projections of the states", "program": "our DFT code", "known_error": "In our tests on 61 crystals, our DFT code and VASP agreed within 0.05 eV on a centre and 1 point on a share nine times in ten, but another choice of orbitals often changes a share by 10 to 60% of itself, and typically moves a centre by 0.1 eV, or by 0.3 for an early metal's d and 0.7 for a metal's p."}, "notes": ["Our DFT code projects the states on free atoms' orbitals, made orthogonal by Löwdin's method, and our own script averages over energy, so counts and shares are approximate.", "A shell's centre is the mean energy of the middle 80% of its filled states, over all its element's atoms, and its marks are the means around their 10% and 90% points. Its count includes its share of the bonds, so a formally empty shell has one too.", "Energies are from the Fermi level, and states are counted down to −12 eV, or −17 for La 5d and C 2p. A shell may have gaps between its marks, so its centre is a mean and needn't be a level. Weight in a distant band can pull a mark far out, and the centre too.", "Densities of states are of both spins, and are converged to about 5%, except beside narrow peaks and in dips. Those at the Fermi level are averaged over about 0.1 eV, so beside a steep edge they take in its tail.", "The rest of the states lies in shells that aren't named, such as most elements' outer s, or in no orbital, as between the atoms. Most metals' empty p shells aren't projected on, so their neighbours' counts and shares take in part of that weight.", "The d shell of La is wide enough to take in part of the neighbours' states, so its weight in the filled states and at the Fermi level can be too high.", "The f shell of La is empty in the free atom, so its count is mixed in from other states, and its weight in the filled states and at the Fermi level depends much on the projection.", "The remaining notes are on the crystal's structure and ground state.", "r²SCAN can give a metal moments that are too large, or that the real one lacks, and can choose the wrong order."], "values": {"filled_shells": {"La 5d": {"electrons_per_atom": 2.1, "centre_eV": null, "lower_mark_eV": null, "upper_mark_eV": -0.5}, "La 4f": {"electrons_per_atom": 0.2, "centre_eV": -1.91, "lower_mark_eV": -5.8, "upper_mark_eV": -0.3}, "Mn 3d": {"electrons_per_atom": 5.7, "centre_eV": -2.2, "lower_mark_eV": -4.7, "upper_mark_eV": -0.5}, "C 2p": {"electrons_per_atom": 3.2, "centre_eV": -2.65, "lower_mark_eV": -4.1, "upper_mark_eV": -1.3}}, "states_at_the_fermi_level_per_eV_per_atom": 0.35, "mean_states_per_eV_per_atom_in_ranges_from_the_fermi_level": {"−1.5 to 0 eV": 0.6, "−0.3 to 0 eV": 0.51, "0 to 0.3 eV": 0.48, "0 to 1.5 eV": 0.67}, "shares_at_the_fermi_level_percent": {"La 5d": 40, "Mn 3d": 34, "C 2p": 15, "La 4f": 5, "the rest": 6}, "states_at_the_fermi_level_per_eV_per_atom_of_its_element": {"La 5d": 0.35, "La 4f": 0.047, "Mn 3d": 0.59, "C 2p": 0.13}}, "structure": {"cell": {"a": 11.474, "b": 5.485, "c": 6.822, "beta": 121.91}, "sites": [["La", "4i", 0.0394, 0, 0.2919], ["La", "4i", 0.3141, 0, 0.8642], ["Mn", "4i", 0.3721, 0, 0.3707], ["C", "4i", 0.1935, 0, 0.1341], ["C", "4i", 0.4942, 0, 0.7058]], "relaxed_in": "r²SCAN", "starting_structure": "a calculated one from the Alexandria database"}, "ground_state": {"method": "r²SCAN", "program": "our DFT code", "energy_above_hull_meV_per_atom": 95, "magnetic_order": "antiferromagnetic"}, "notes_on_the_results": {"notes": ["Part of La 5d lies far down, among the s bands, which pull its lower mark down to −8.5 eV, and can pull its centre too, which comes out at −2.56 eV, so neither is given as a value.", "Within 1.5 eV of the Fermi level the density of states, per eV and atom and averaged over about 0.1 eV, is highest (1.04) at the upper end of that range. Within 1.5 eV of the Fermi level it is lowest (0.35) at +0.05 eV."]}, "run_times": {"this_property": ["Our DFT code, r²SCAN single point with density of states (20 atoms, 140 k-points, 840-point k-mesh for the density of states, spin-polarised): 2.0 min on 16 vCPUs (AMD EPYC)."]}}